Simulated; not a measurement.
{"formula": "Sc3AgN", "space_group": "P4/mbm", "property": "relaxed structure and formation energy", "method": {"name": "r²SCAN", "program": "dft", "known_error": "On compounds other than oxides and halides in our tests, it missed measured formation enthalpies by 0.06 eV per atom and volumes by 1.6% on average. Its competing phases and elements may have used any of our builds. Put on one zero, their energies agreed within 0.13 meV per atom in nine of ten, but about one magnetic run in fifty ended in another state."}, "notes": ["The hull is built from a list of measured and predicted phases of these elements, in the same method. Most of those were relaxed by a learned potential and then loosely by DFT, which in a few left the potential's cell as it was.", "In our tests the cohesive energies of 22 transition metals missed by 0.4 eV per atom on average, and a compound carries its elements' errors in proportion.", "The states at the Fermi level are averaged over about 0.1 eV.", "A label such as Sc1 counts that element's sites, in the structure's order.", "The formation energy is relative to hcp Sc (ferromagnetic in r²SCAN, unlike the real metal; the moments lower that metal by about 40 meV per Sc atom), fcc Ag and N₂ molecules."], "caution": "Some of these results are doubtful; see the notes after them.", "values": {"formation_energy_eV_per_atom": -1.001, "energy_above_hull_meV_per_atom": 23, "cohesive_energy_eV_per_atom": 4.95, "band_gap_eV": 0.0, "states_at_fermi_level_per_eV_per_atom": 0.7, "unenhanced_sommerfeld_coefficient_mJ_per_K2_per_mol_of_atoms": 1.66, "density_g_per_cm3": 4.94, "volume_Å3_per_atom": 17.24, "magnetic_order": "ferromagnetic", "kind_of_order_is_decided_in_this_method": false, "net_moment_μB_per_formula_unit": 1.02, "dimensions_of_bonding": 3, "is_polar": false, "nearest_neighbours_Å": {"Sc–N": 2.21, "Sc–Ag": 2.96}, "neighbours": {"Sc1": "2 N at 2.23 Å (180° apart), 4 Ag at 3.11 Å and 8 Sc at 3.14 Å", "Sc2": "2 N at 2.21 Å (167° apart), 4 Ag (2 at 2.96 and 2 at 3.31 Å) and 8 Sc (4 at 3.13 and 4 at 3.14 Å)", "Ag": "12 Sc (4 at 2.96, 4 at 3.11 and 4 at 3.31 Å) [cuboctahedron]", "N": "6 Sc (4 at 2.21 and 2 at 2.23 Å) [NSc₆ octahedron]"}, "lowest_mixture_of_other_formulas": [{"formula": "Sc2Ag", "space_group": "Fd-3m", "share_of_atoms": 0.48, "formation_energy_eV_per_atom": -0.195, "structure_is_from": "Alexandria"}, {"formula": "Sc6N5", "space_group": "C2/m", "share_of_atoms": 0.44, "formation_energy_eV_per_atom": -2.002, "structure_is_from": "Alexandria"}, {"formula": "ScAg", "space_group": "Pm-3m", "share_of_atoms": 0.08, "formation_energy_eV_per_atom": -0.266, "structure_is_from": "the Materials Project"}], "energy_above_that_mixture_meV_per_atom": -5}, "structure": {"cell": {"a": 6.22, "c": 4.457}, "sites": [["Sc", "2a", 0, 0, 0], ["Sc", "4h", 0.2216, 0.7216, 0.5], ["Ag", "2d", 0, 0.5, 0], ["N", "2b", 0, 0, 0.5]], "relaxed_in": "r²SCAN", "before_relaxation": {"source": "a calculated one from the Alexandria database", "space_group": "P4/mbm", "cell": {"a": 6.197, "c": 4.548}, "sites": [["Sc", "2a", 0, 0, 0], ["Sc", "4h", 0.2105, 0.7105, 0.5], ["Ag", "2d", 0, 0.5, 0], ["N", "2b", 0, 0, 0.5]]}}, "notes_on_the_results": {"notes": ["DFT reaches this structure both by itself and after a learned potential has taken the relaxation's first steps. No distortion of lower symmetry was looked for, except any that an order of spins or orbitals brings, so the crystal may be unstable against one.", "The crystal lies 23 meV per atom above another structure of this formula, one from OQMD in space group C2/m. That structure has a formation energy of −1.024 eV per atom and 17.1 Å³ per atom, and is listed with 10 atoms in its primitive cell. On its own mesh of k-points, that structure's gap is zero in r²SCAN.", "The magnetic order is undecided, since the lowest states are too close to rank with confidence. DFT often gives a metal weak moments that the real one lacks, so this one's may not be real."]}, "run_times": {"relaxation_and_ground_state": ["The learned potential PET-MAD, first guess at the structure, which DFT may not use (10 atoms): 12 s on 4 vCPUs (AMD EPYC).", "r²SCAN single point, 11 runs: from 10 s (10 atoms, 180 k-points, light settings) to 97 s (20 atoms, 100 k-points, spin-polarised, light settings) on 4 vCPUs (Intel Xeon), summing to 6.4 min.", "r²SCAN single point, 3 runs (spin-polarised, light settings): from 20 s (10 atoms, 180 k-points) to 53 s (20 atoms, 100 k-points) on 16 vCPUs (Intel Xeon), summing to 1.7 min.", "r²SCAN relaxation (10 atoms, 216 k-points, spin-polarised, 5 steps): 21 s on 16 vCPUs (Intel Xeon).", "r²SCAN relaxation, 3 runs (10 atoms): from 26 s (216 k-points, 5 steps) to 40 s (72 k-points, spin-polarised, 4 steps) on 4 vCPUs (Intel Xeon), summing to 99 s.", "r²SCAN single point with band energies (10 atoms, 504 k-points, bands at 153 k-points, spin-polarised): 18 s on 16 vCPUs (Intel Xeon).", "Together these used 70 vCPU-minutes."]}}